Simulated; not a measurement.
{"formula": "MgNi3Sn2", "space_group": "P6/mmm", "property": "band gap", "method": {"name": "HSE06, without phonons or spin–orbit coupling", "program": "dft", "known_error": "In our tests HSE06 closed several narrow gaps, of up to 0.3 eV, and an optical one of 0.75 eV. A zero can also be false where the real crystal has a lower symmetry."}, "structure": {"cell": {"a": 5.364, "c": 4.026}, "sites": [["Mg", "1a", 0, 0, 0], ["Ni", "3g", 0.5, 0, 0.5], ["Sn", "2c", "1/3", "2/3", 0]], "relaxed_in": "r²SCAN", "starting_structure": "a guess, made by putting other elements into a known structure and scaling its cell"}, "values": {"band_gap_eV": 0.0, "band_gap_with_spin_orbit_eV": null}, "ground_state": {"method": "r²SCAN", "program": "dft", "energy_above_hull_meV_per_atom": 234, "band_gap_eV": 0.0, "band_gap_with_spin_orbit_eV": 0.0, "magnetic_order": "none"}, "notes_on_the_results": {"notes": ["HSE06 with spin–orbit coupling wasn't run, since so plain a metal would have no gap with it either."]}, "run_times": {"this_property": ["HSE06 single point with band energies (6 atoms, 175 k-points, bands at 8 k-points): 15 s on 16 vCPUs (AMD EPYC)."]}}